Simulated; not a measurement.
{"formula": "ZnAlON", "space_group": "Pmc2_1", "property": "point defect", "of": {"defect": "Yb on Zn's site"}, "method": {"name": "r²SCAN supercell at one k-point, searched from several starting structures in PBEsol, corrected for its size, and set against HSE06's band edges", "program": "VASP 6.6.1, with our DFT code for the band edges and the permittivity, and pydefect 0.10.1 for the correction", "known_error": "Levels of a 4f shell weren't checked against measurement, but in r²SCAN Eu's lay 1.1 and 2.9 eV nearer the valence band, in two crystals, than an empirical model of spectra puts them; formation energies were 0.5 eV off for Schottky and Frenkel pairs, nearly all in halides, and a like calculation of neutral oxygen vacancies was 0.8 eV off."}, "notes": ["Charges from +2 to −2 were calculated, in a supercell of 64 atoms whose images lie 9.8 Å apart. There, at one mean-value k-point, away from Γ, VASP relaxed 15 defect structures with PBEsol, and then, with r²SCAN, the best at each charge that the defect held. A relaxation stops, often at its first step in the second functional, once it is predicted to gain under 4 meV more in the first or 8 meV in the second, and that gain is counted. One that runs out of steps may have up to 50 meV left. The size correction (after Kumagai and Oba) uses a static permittivity of 8.4 to 10.0 by axis.", "An electron that might trap itself beside it wasn't sought. Only the nearest neighbours are listed, so longer bonds may be left out.", "The remaining notes are on the crystal's structure and ground state.", "The gap of an oxide of Zn, Cd, In or tetravalent Sn in r²SCAN is often half the real one."], "caution": "Some of these results are doubtful; see the notes after them.", "structure": {"cell": {"a": 3.146, "b": 5.514, "c": 5.084}, "sites": [["Zn", "2a", 0, 0.1504, 0], ["Al", "2b", 0.5, 0.3352, 0.4872], ["O", "2b", 0.5, 0.3609, 0.8456], ["N", "2a", 0, 0.1899, 0.3849]], "relaxed_in": "r²SCAN", "starting_structure": "a calculated one from the Open Quantum Materials Database"}, "values": {"stable_charges": null, "transition_levels": null, "formation_energy_with_fermi_level_at_valence_band_top_eV": null, "formation_energy_with_fermi_level_in_mid_gap_eV": null}, "ground_state": {"method": "r²SCAN", "program": "our DFT code", "energy_above_hull_meV_per_atom": 0, "magnetic_order": "none"}, "notes_on_the_results": {"notes": ["The band edges are HSE06's, by our DFT code, 3.4 eV apart. Aligned by the mean electrostatic potential, HSE06's valence-band top lies 0.74 eV below r²SCAN's, and its conduction-band bottom 0.20 eV above r²SCAN's, whose gap is 2.50 eV with the supercell's settings. Unless it is said below, a deep level stays put while those edges move, so its depth changes by that edge's shift.", "The defect's levels aren't settled, since at a charge of +2 and +1 a run didn't finish or didn't settle.", "The study goes on without counting those runs of the defect, so none of the numbers below is settled. That leaves no calculated state at a charge of +2, though one there may be stable. It may lie far lower, so any formation energy below may be far too high, and any charge beyond those that were calculated is a guess. As the Fermi level rises through the gap, the defect's charge goes from +1 to 0. (+1/0) lies 2.37 eV above the valence-band top and 1.08 eV below the conduction-band bottom.", "At a charge of 0, it has 2 N at 2.20 Å and 2 O at 2.20 Å, where Zn had 2 N at 1.97 Å and 2 O at 2.11 Å. At a charge of +1, with one unpaired electron and 91% of the atoms' spin on one Yb, it has 2 N at 2.13 to 2.17 Å and 2 O at 2.15 Å, where Zn had 2 N at 1.97 Å and 2 O at 2.11 Å.", "Formation energy, not settled: 1.28 eV with the Fermi level in mid-gap (−0.44 eV at the valence-band top and 1.93 eV at the conduction-band bottom), with chemical potentials, counted from the elements at 0 K, of −3.55 eV for Yb and 0.00 eV for Zn, in equilibrium with elemental Zn, solid AlN from the Materials Project, solid ZnAl₂O₄ from the Materials Project and solid Yb₃Al₅O₁₂ from the Materials Project. By these energies the crystal can't form from N₂ and O₂ at 1000 K and 1 bar (−1.03 eV for N and −1.10 eV for O), so the growth that needs the least of those gases is taken, whether or not it is the best. Where the energy is below zero, the defect would form until it had moved the Fermi level.", "At a charge of 0 the defect can capture a hole from the valence-band top, which frees 2.37 eV. Its luminescence isn't settled, since its levels aren't, so these numbers are only for information. The atoms then move, by 1.4 amu^½ Å in mass-weighted distance, and give 0.43 eV to phonons, so the emission peaks at 1.94 eV. Of that relaxation, 0.27 eV is the correction for the cell's size, mostly for the ions' polarisation beyond it. The motion and its forces are only those within the cell. By the forces that set off that motion, the phonons' mean energy is 82 meV, and so the Huang–Rhys factor is 5.2. That makes the band 0.44 eV wide at half its height in the cold, and 0.46 eV at 300 K. The two states' parabolas cross 2.2 eV up, which is the classical barrier to capture without light. Any error in HSE06's gap passes into these energies.", "At a charge of +2 and +1 at least one starting structure didn't settle, or rearranged the whole cell, and is left out. Where Yb has a partly filled d or f shell, its levels are less sure, since r²SCAN misplaces such a shell. Spin–orbit coupling is left out, though it is strong in the f shell of Yb."]}, "run_times": {"this_property": ["Our DFT code, r²SCAN single point (8 atoms, 108 k-points): 6 s on 4 vCPUs (AMD EPYC).", "Our DFT code, HSE06 single point with band energies (8 atoms, 108 k-points, bands at 4 k-points): 34 s on 16 vCPUs (AMD EPYC).", "Our DFT code, r²SCAN single point with band energies (8 atoms, 250 k-points, bands at 4 k-points): 9 s on 4 vCPUs (AMD EPYC).", "Our DFT code, r²SCAN DFPT Γ-point phonons, permittivity and Born charges with their ground state (8 atoms, 168 k-points, further k-points of its own for the field's response): 18 s on 16 vCPUs (AMD EPYC).", "pydefect, finite-size charge corrections, 12 runs: 2 to 3 s each on 4 vCPUs (AMD EPYC), summing to 27 s.", "Its runs, timed or not, include those on the perfect crystal, and any on an element, but not those behind its hull of competing phases."]}}